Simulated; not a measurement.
{"formula": "Y6Mn2In", "space_group": "Immm", "property": "electric field gradients and quadrupole couplings", "method": {"name": "r²SCAN", "program": "dft", "known_error": "In our tests on 74 crystals, none a known magnet or with a U, 83 quadrupole couplings lay typically 10% from the measured ones, but small ones can be far off, and in four salts with nearly degenerate d orbitals Fe's Mössbauer splittings were mostly 1.6 to 3 times too large."}, "notes": ["The gradients are for atoms at rest. Vzz is the tensor's principal value of largest size. A coupling is the size of eQVzz/h, for the isotope's tabulated quadrupole moment Q (Stone, IAEA, INDC(NDS)-0833, 2021). A site's number counts its element's sites in the structure's order.", "Spin–orbit coupling is left out, which can move the gradients at and beside In. In our tests it moved some heavy elements' by next to nothing, and Bi's in Bi₂Se₃ by over half.", "The remaining notes are on the crystal's structure and ground state.", "r²SCAN can give a metal moments that are too large, or that the real one lacks, and can choose the wrong order."], "caution": "Some of these results are doubtful; see the notes after them.", "structure": {"cell": {"a": 9.978, "b": 9.738, "c": 10.24}, "sites": [["Y", "8l", 0, 0.2898, 0.2391], ["Y", "8m", 0.2155, 0, 0.1832], ["Y", "8n", 0.2781, 0.3134, 0], ["Mn", "4g", 0, 0.1291, 0], ["Mn", "4i", 0, 0, 0.3748], ["In", "2b", 0, 0.5, 0.5], ["In", "2d", 0.5, 0, 0.5]], "relaxed_in": "r²SCAN", "starting_structure": "a calculated one from the Alexandria database"}, "values": {"sites": {"Y1": {"Vzz_1e21_V_per_m2": 4.19, "asymmetry": 0.93}, "Y2": {"Vzz_1e21_V_per_m2": -1.15, "asymmetry": 0.28}, "Y3": {"Vzz_1e21_V_per_m2": -8.16, "asymmetry": 0.2}, "Mn1": {"Vzz_1e21_V_per_m2": -5.82, "asymmetry": 0.43, "isotope": "55Mn", "quadrupole_coupling_size_MHz": 46.4, "highest_NQR_line_MHz": 13.5}, "Mn2": {"Vzz_1e21_V_per_m2": -3.25, "asymmetry": 0.66, "isotope": "55Mn", "quadrupole_coupling_size_MHz": 25.9, "highest_NQR_line_MHz": 7.25}, "In1": {"Vzz_1e21_V_per_m2": -6.0, "asymmetry": 0.69, "Vzz_axis": "at 30° to its shortest bond (to Y)", "isotope": "115In", "quadrupole_coupling_size_MHz": 112, "highest_NQR_line_MHz": 17.9}, "In2": {"Vzz_1e21_V_per_m2": 2.7, "asymmetry": 0.45, "Vzz_axis": "at 46° to its shortest bond (to Y)", "isotope": "115In", "quadrupole_coupling_size_MHz": 50.5, "highest_NQR_line_MHz": 8.27}}}, "ground_state": {"method": "r²SCAN", "program": "dft", "energy_above_hull_meV_per_atom": 42, "magnetic_order": "antiferromagnetic"}, "notes_on_the_results": {"notes": ["By Löwdin's projections, In1's p orbital along the axis of Vzz holds 1.02 electrons, and the two across it 0.95 each on average; In2's p orbital along the axis of Vzz holds 0.92 electrons, and the two across it 0.95 each on average. These counts move charge from anions to cations, so they compare only between sites with like neighbours, and to about 0.03 electron. In our tests an imbalance of under 0.2 electron followed the gradient poorly.", "At Y1, Y2, Y3, Mn1 and Mn2, a coarser mesh of k-points may change the gradient by up to a quarter, or by 0.04 × 10²¹ V/m² where it is small.", "The gradients are those of the magnetic state, whose order, uneven filling of the orbitals or slight distortion can give a site a gradient or an asymmetry that the structure's symmetry forbids. Where it makes a site's atoms differ, the largest is given. Vzz runs from −4.13 to +4.19 at Y1. An NQR line leaves out the hyperfine field of that order, which would split it.", "Where the asymmetry is near 1, Vzz's sign and axis say little.", "The remaining notes are on the crystal's structure and ground state.", "A non-collinear magnetic order, of which none was calculated, is likely to be lower.", "In its magnetic order, a distortion shifts atoms by up to 0.03 Å, which is averaged out in the structure that is given."]}, "run_times": {"this_property": ["r²SCAN single point with electric field gradients, 2 runs (36 atoms, spin-polarised): 86 s (63 k-points) and 2.5 min (108 k-points) on 16 vCPUs (AMD EPYC).", "r²SCAN single point (36 atoms, 108 k-points, spin-polarised): 5.2 min on 16 vCPUs (Intel Xeon).", "Together these used 2.4 vCPU-hours."]}}